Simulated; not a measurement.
{"reaction": "BF3(CO) → BF3 + CO", "what": "Loss of CO from carbonyltrifluoroboron as a neutral molecule, in the gas", "ligands": {"CO": "carbonyl"}, "about": "Each species is calculated as one uncharged molecule in vacuum, in its lowest form found, whatever its form in a real solid, liquid or vapour. Molecules are chosen to fill series, and some have never been made.", "series": ["Loss of CO from MF3(CO) as a neutral molecule, in the gas", "Loss of L from BF3L as a neutral molecule, in the gas", "Loss of CO from B(CO)Z3 as a neutral molecule, in the gas"], "method": {"program": "The DFT code, in Gaussian basis sets, with all electrons and scalar relativity (X2C).", "structures": "Shapes, conformers and spins were searched with the learned potential OrbMol-v2. The lowest few of each spin were then relaxed in PBE0-D3(BJ), which also gave the harmonic vibrations. That used x2c-TZVPPall on C and H, and the energies' basis on other atoms.", "energies": "Single points on those structures, each with a search for lower electronic states, in x2c-TZVPPall (quadruple zeta from K on) with added diffuse functions, and with no counterpoise correction. Open shells are unrestricted, and so is a singlet where that lowers it. Each species has the spin that is lowest in ωB97M-V, which is the main method. ωB97M(2) is a double hybrid.", "CCSD(T)": "On restricted Hartree–Fock orbitals, in x2c-TZVPPall, plus MP2's change on going to x2c-QZVPPall with added diffuse functions. Hf to Hg instead have cc-pwCVTZ-PP and cc-pwCVQZ-PP, with core potentials. The valence is correlated, with any shells just under it, and the rest is frozen. It isn't extrapolated to a complete basis.", "thermal_terms": "An ideal gas at 1 bar, of rigid rotors with PBE0-D3(BJ)'s unscaled harmonic vibrations. The entropy of modes under about 100 cm⁻¹ is damped by Grimme's formula. Only one conformer counts, so entropies and free energies of floppy molecules are rough. All the methods share these terms, and the spin–orbit shift.", "charges_and_bond_orders": "Intrinsic charges and spin populations come from the DFT code's own form of intrinsic atomic orbitals, and bond orders are Wiberg–Mayer indices in similar orbitals.", "spin_orbit_coupling": "Only degenerate radicals' first-order lowering is counted, from their PBE0 orbitals, or for a free atom from the DFT code's built-in PBE atom."}, "check_against_measurements": "On 25 measured binding enthalpies of neutral ligands (mostly CO on transition metals, and amines and ethers on group 13), ωB97M-V is off by a mean of 13 kJ/mol (12%), and misses the marks that were set beforehand. Its changes between like molecules are 52% off, and 23 of the 27 clear ones have the right sign. The other methods' mean errors are PBE0-D3(BJ) 14% (a miss), r²SCAN-D4 17% (a miss), ωB97M(2) 27% (a miss), CCSD(T) 9.9% on 18. CCSD(T)'s leaves out 2 cases with a free Cu atom or opposed spins, withheld by a rule made after this check showed that such values can be far off.", "check_of_the_search": "Of 139 random reactions that were searched again, with 2.5 times the effort and other random starts, 0 of 263 species and 2 of 32 saddles came out over 4 kJ/mol lower. The largest fall in a barrier was 41 kJ/mol (13%). The reaction enthalpies moved by a mean of 0.1 kJ/mol (0.04%). That leaves out 1 whose repeat hadn't ended.", "products_less_reactants": {"enthalpy_at_298_K_kJ_per_mol": {"ωB97M-V": 7.9, "PBE0-D3(BJ)": 7.7, "r²SCAN-D4": 8.1, "ωB97M(2)": 7.4, "CCSD(T)": 6.8}, "agreement": "The 5 values agree on its sign. They span 1 kJ/mol, or 17% of ωB97M-V's.", "its_parts_kJ_per_mol": {"ωB97M-V electronic energy": 11.7, "spin–orbit shift": 0.0, "PBE0-D3(BJ) zero-point energy": -2.6, "heating to 298 K": -1.1}, "PBE0-D3(BJ)_entropy_at_298_K_J_per_mol_K": 107, "ωB97M-V_Gibbs_energy_at_1_bar_kJ_per_mol": {"298 K": -24, "500 K": -48, "700 K": -72}, "D3(BJ)_dispersion's_part_of_PBE0's_value_kJ_per_mol": 3.1}, "the_broken_bond_in_PBE0-D3(BJ)": {"ligand": "CO", "binds": "not bonded to the centre", "distances_Å": {"B–C": 2.788}, "bond_order": 0.08, "ligand's_intrinsic_charge_e": 0.05, "ligand's_Bader_charge_e": 0.02, "electronic_energy_to_part_the_unrelaxed_fragments_kJ_per_mol": 12, "their_relaxation_afterwards_kJ_per_mol": {"the rest": -1, "the ligand": 0}}, "ceilings_on_the_rate": {"method": "A rough ceiling, as no path was searched: the equilibrium constant, times the rate at which the two products would rejoin if every collision of hard spheres 5 Å across did so, and at most kT/h. A barrier to rejoining, a change of spin or the need to line up makes the real rate lower, perhaps by powers of ten. It's the forward rate alone, in the high-pressure limit, so a small molecule at a reactor's pressure can be far slower, and a surface far faster. The rates aren't checked against measurements, and an error of 10 kJ/mol changes one 8-fold at 300 °C. The methods share their entropies, whose error can be tenfold too, and isn't in the spread.", "200 °C": "In every method it's at the cap that kT/h sets, 10^13.0 per s, so the energies don't limit it.", "300 °C": "In every method it's at the cap that kT/h sets, 10^13.1 per s, so the energies don't limit it.", "400 °C": "In every method it's at the cap that kT/h sets, 10^13.1 per s, so the energies don't limit it."}, "species": [{"species": "BF3(CO)", "name": "carbonyltrifluoroboron", "formula": "CBF3O", "spin": "singlet", "starts_relaxed": {"by the learned potential": 32, "by DFT, until clearly higher": 4}, "in_PBE0-D3(BJ)": {"bonds_to_the_centre": [{"ligand": "F", "count": 3, "distances_Å": {"B–F": 1.313}, "bond_order": 0.96, "relaxed_force_constant_N_per_m": 702, "ligand's_intrinsic_charge_e": -0.36}, {"ligand": "CO", "count": 1, "binds": "not bonded to the centre", "distances_Å": {"B–C": 2.788}, "bond_order": 0.08, "ligand's_intrinsic_charge_e": 0.05}], "angles_degrees": {"F–B–F": [120]}, "centre's_charge_e": {"intrinsic": 1.03, "Bader": 2.48}, "dipole_moment_D": 0.74, "highest_filled_level_eV": -11.32, "orbital_gap_eV": 10.17, "zero_point_energy_kJ_per_mol": 48.9, "entropy_at_298_K_J_per_mol_K": 345, "strongest_harmonic_infrared_bands_[cm⁻¹,km/mol]": [[472, 20], [649, 182], [887, 2], [1469, 801], [2258, 79]], "atoms_Å": "B 0.000 0.000 0.000; F 0.073 -1.292 -0.222; F -0.938 0.713 -0.581; F 0.797 0.560 0.881; C 1.782 0.553 -2.072; O 2.489 0.787 -2.910"}}, {"species": "BF3", "name": "boron trifluoride", "formula": "BF3", "spin": "singlet", "starts_relaxed": {"by the learned potential": 16, "by DFT, until clearly higher": 3}, "in_PBE0-D3(BJ)": {"bonds_to_the_centre": [{"ligand": "F", "count": 3, "distances_Å": {"B–F": 1.311}, "bond_order": 0.97, "relaxed_force_constant_N_per_m": 722, "ligand's_intrinsic_charge_e": -0.36}], "angles_degrees": {"F–B–F": [120]}, "centre's_charge_e": {"intrinsic": 1.07, "Bader": 2.48}, "dipole_moment_D": 0.0, "highest_filled_level_eV": -12.24, "orbital_gap_eV": 11.96, "zero_point_energy_kJ_per_mol": 32.9, "entropy_at_298_K_J_per_mol_K": 255, "strongest_harmonic_infrared_bands_[cm⁻¹,km/mol]": [[474, 25], [690, 97], [1481, 890]], "atoms_Å": "B 0.000 0.000 0.000; F -0.401 -1.175 -0.421; F -0.479 1.091 -0.547; F 0.880 0.084 0.968"}}, {"species": "CO", "name": "carbon monoxide", "formula": "CO", "smiles": "[C-]#[O+]", "spin": "singlet"}], "notes_on_the_results": {"remarks": ["In the lowest form found, CO is only loosely held, over 1.3 times the sum of the covalent radii from the centre."]}, "run_times": ["search over shapes, conformers and spins, with the learned potential OrbMol-v2, 3 runs (2 to 6 atoms): 10 to 26 s each on 4 vCPUs (AMD EPYC, Intel Xeon).", "PBE0-D3(BJ) relaxations and vibrations, in the DFT code, 3 runs (2 to 6 atoms): 6 to 127 s each on 4 vCPUs (AMD EPYC).", "single points in four functionals, with PBE0's charges and bond orders, in the DFT code, 3 runs (2 to 6 atoms): 9 to 49 s each on 4 vCPUs (AMD EPYC).", "CCSD(T) in a triple-zeta basis, and MP2 in a quadruple-zeta one, in the DFT code (6 atoms): 22 s on 8 vCPUs (AMD EPYC).", "CCSD(T) in a triple-zeta basis, and MP2 in a quadruple-zeta one, in the DFT code, 2 runs (2 to 4 atoms): 3 to 6 s each on 4 vCPUs (AMD EPYC).", "PBE0-D3(BJ) single points of the two unrelaxed fragments, in the DFT code (4 atoms): 5 s on 4 vCPUs (AMD EPYC)."]}